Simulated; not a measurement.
{"formula": "Ti4Cr2In5", "space_group": "P2/m", "property": "relaxed structure and formation energy", "method": {"name": "r²SCAN", "program": "dft", "known_error": "On magnetic metals in our tests, it missed measured formation enthalpies by 0.08 eV per atom and volumes by 2% on average. Its competing phases and elements may have used any of our builds. Put on one zero, their energies agreed within 0.13 meV per atom in nine of ten, but about one magnetic run in fifty ended in another state."}, "notes": ["A learned potential took the relaxation's first steps, and DFT finished it. No distortion of lower symmetry was looked for, except any that an order of spins or orbitals brings, so the crystal may be unstable against one.", "The hull is built from a list of measured and predicted phases of these elements, in the same method. Most of those were relaxed by a learned potential and then loosely by DFT, which in a few left the potential's cell as it was.", "In our tests the cohesive energies of 22 transition metals missed by 0.4 eV per atom on average, and a compound carries its elements' errors in proportion.", "The states at the Fermi level are averaged over about 0.1 eV.", "A label such as Ti1 counts that element's sites, in the structure's order.", "Our list of phases has no other structure of this formula, so none was compared.", "r²SCAN puts the magnetic metals Cr, Fe and Co too low in energy beside many of their compounds, so one that has been made can seem unstable, most of all where that element is among its competing phases. In our tests, the formation energies of CoSb, Co₂P, Zr₂Co, HfCo₂, FeGe, FeSi and Cr₃Si lay about 0.1 to 0.2 eV per atom above measured ones, but those of Pt's alloys with Cr or Fe (CrPt₃, FePt, FePt₃ and Fe₃Pt) lay about as far below.", "r²SCAN can give a metal moments that are too large, or that the real one lacks, and can choose the wrong order."], "structure": {"cell": {"a": 7.527, "b": 3.051, "c": 9.125, "beta": 94.19}, "sites": [["Ti", "2m", 0.2921, 0, 0.5706], ["Ti", "2m", 0.3004, 0, 0.1476], ["Cr", "2n", 0.4196, 0.5, 0.3646], ["In", "1b", 0, 0.5, 0], ["In", "2n", 0.0418, 0.5, 0.3367], ["In", "2n", 0.3551, 0.5, 0.8638]], "relaxed_in": "r²SCAN", "before_relaxation": {"source": "a calculated one from the Alexandria database", "space_group": "P2/m", "cell": {"a": 7.517, "b": 3.11, "c": 8.856, "beta": 96.33}, "sites": [["Ti", "2m", 0.2825, 0, 0.5735], ["Ti", "2m", 0.3097, 0, 0.1645], ["Cr", "2n", 0.4351, 0.5, 0.39], ["In", "1b", 0, 0.5, 0], ["In", "2n", 0.0473, 0.5, 0.3378], ["In", "2n", 0.354, 0.5, 0.8654]]}}, "values": {"formation_energy_eV_per_atom": -0.102, "energy_above_hull_meV_per_atom": 111, "cohesive_energy_eV_per_atom": 3.53, "band_gap_eV": 0.0, "states_at_fermi_level_per_eV_per_atom": 0.45, "unenhanced_sommerfeld_coefficient_mJ_per_K2_per_mol_of_atoms": 1.05, "density_g_per_cm3": 6.91, "volume_Å3_per_atom": 19.0, "magnetic_order": "antiferromagnetic", "kind_of_order_is_decided_in_this_method": true, "net_moment_μB_per_formula_unit": 0.0, "dimensions_of_bonding": 3, "is_polar": false, "nearest_neighbours_Å": {"Ti–Cr": 2.61, "Cr–In": 2.78, "Ti–In": 2.97}, "neighbours": {"Ti1": "4 Cr (2 at 2.65 and 2 at 2.68 Å), 2 Ti at 3.05 Å and 6 In (2 at 3.09, 2 at 3.11 and 2 at 3.14 Å)", "Ti2": "2 Cr at 2.61 Å (72° apart), 8 In at 2.97 to 3.10 Å and 2 Ti at 3.05 Å", "Cr": "6 Ti (2 at 2.61, 2 at 2.65 and 2 at 2.68 Å), 3 Cr (1 at 2.67 and 2 at 3.05 Å) and 2 In at 2.78 and 2.84 Å", "In1": "4 Ti at 2.97 Å and 6 In (2 at 3.03, 2 at 3.05 and 2 at 3.07 Å)", "In2": "1 Cr at 2.84 Å, 5 In at 3.05 to 3.39 Å and 6 Ti (2 at 3.10, 2 at 3.11 and 2 at 3.14 Å)", "In3": "1 Cr at 2.78 Å, 6 Ti (2 at 3.02, 2 at 3.06 and 2 at 3.09 Å) and 5 In at 3.03 to 3.39 Å"}, "lowest_mixture_of_other_formulas": [{"formula": "TiIn", "space_group": "P4/mmm", "share_of_atoms": 0.606, "formation_energy_eV_per_atom": -0.263, "structure_is_from": "the Materials Project"}, {"formula": "Ti2In5", "space_group": "P4/mbm", "share_of_atoms": 0.212, "formation_energy_eV_per_atom": -0.251, "structure_is_from": "the Materials Project"}, {"formula": "Cr", "share_of_atoms": 0.182}], "energy_above_that_mixture_meV_per_atom": 111}, "notes_on_the_results": {"notes": ["The formation energy is relative to ω-Ti (lower in r²SCAN than its usual form), antiferromagnetic bcc Cr and tetragonal In."]}, "run_times": {"relaxation_and_ground_state": ["The learned potential PET-OMat, first guess at the structure, which DFT may not use (11 atoms): 10 s on 4 vCPUs (AMD EPYC).", "r²SCAN single point, 4 runs (11 atoms): from 12 s (264 k-points, light settings) to 18 s (256 k-points, light settings) on 4 vCPUs (AMD EPYC), summing to 61 s.", "r²SCAN single point, 27 runs: from 8 s (11 atoms, 270 k-points, light settings) to 57 s (22 atoms, 100 k-points, spin-polarised, light settings) on 16 vCPUs, summing to 12 min.", "r²SCAN relaxation, 6 runs: from 13 s (11 atoms, 180 k-points, spin-polarised, 5 steps) to 1.7 min (11 atoms, 160 k-points, spin-polarised, 8 steps) on 16 vCPUs (AMD EPYC), summing to 4.9 min.", "r²SCAN single point, 3 runs (11 atoms, spin-polarised, light settings): from 26 s to 31 s (both of those: 240 k-points) on 16 vCPUs (AMD EPYC), summing to 87 s.", "r²SCAN single point (11 atoms, 48 k-points, spin-polarised): 27 s on 4 vCPUs (AMD EPYC).", "r²SCAN single point with band energies (22 atoms, 220 k-points, bands at 179 k-points, spin-polarised): 71 s on 16 vCPUs (AMD EPYC).", "Together these used 5.4 vCPU-hours."]}}